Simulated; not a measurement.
{"formula": "NbPdPt", "space_group": "Cmcm", "property": "relaxed structure and formation energy", "method": {"name": "r²SCAN", "program": "dft", "known_error": "On alloys and other crystals with few anions or none in our tests, it missed measured formation enthalpies by 0.05 eV per atom and volumes by 1.5% on average. Its competing phases and elements may have used any of our builds. Put on one zero, their energies agreed within 0.13 meV per atom in nine of ten, but about one magnetic run in fifty ended in another state."}, "notes": ["A learned potential took the relaxation's first steps, and DFT finished it. No distortion of lower symmetry was looked for, except any that an order of spins or orbitals brings, so the crystal may be unstable against one.", "The values with spin–orbit coupling rest on a further run, with no atom moved. All the others leave it out.", "The hull is built from a list of measured and predicted phases of these elements, in the same method. Most of those were relaxed by a learned potential and then loosely by DFT, which in a few left the potential's cell as it was.", "In our tests the cohesive energies of 22 transition metals missed by 0.4 eV per atom on average, and a compound carries its elements' errors in proportion.", "The states at the Fermi level are averaged over about 0.1 eV.", "The formation energy is relative to bcc Nb, fcc Pd (ferromagnetic in r²SCAN, unlike the real metal; the moments lower that metal by about 10 meV per Pd atom) and fcc Pt.", "Our list of phases has no other structure of this formula, so none was compared."], "values": {"formation_energy_eV_per_atom": -0.652, "energy_above_hull_meV_per_atom": 0, "cohesive_energy_eV_per_atom": 6.06, "band_gap_eV": 0.0, "states_at_fermi_level_per_eV_per_atom": 0.47, "unenhanced_sommerfeld_coefficient_mJ_per_K2_per_mol_of_atoms": 1.11, "density_g_per_cm3": 13.95, "volume_Å3_per_atom": 15.65, "magnetic_order": "none", "formation_energy_with_spin_orbit_eV_per_atom": -0.644, "band_gap_with_spin_orbit_eV": 0.0, "states_at_fermi_level_with_spin_orbit_per_eV_per_atom": 0.48, "dimensions_of_bonding": 3, "is_polar": false, "nearest_neighbours_Å": {"Pd–Pd": 2.79, "Pt–Pt": 2.79, "Nb–Nb": 2.8}, "neighbours": {"Nb": "2 Nb at 2.80 Å, 4 Pd (2 at 2.80 and 2 at 2.81 Å) and 6 Pt (4 at 2.81 and 2 at 2.82 Å) [anticuboctahedron]", "Pd": "6 Pd (4 at 2.79 and 2 at 2.80 Å), 4 Nb (2 at 2.80 and 2 at 2.81 Å) and 2 Pt at 2.85 Å [anticuboctahedron]", "Pt": "4 Pt (2 at 2.79 and 2 at 2.80 Å), 6 Nb (4 at 2.81 and 2 at 2.82 Å) and 2 Pd at 2.85 Å [anticuboctahedron]"}, "lowest_mixture_of_other_formulas": [{"formula": "NbPt", "space_group": "P4/mmm", "share_of_atoms": 0.333, "formation_energy_eV_per_atom": -0.71, "structure_is_by_analogy": true}, {"formula": "NbPdPt2", "space_group": "Pmmn", "share_of_atoms": 0.333, "formation_energy_eV_per_atom": -0.683, "structure_is_by_analogy": true}, {"formula": "NbPd3", "space_group": "Pmmn", "share_of_atoms": 0.333, "formation_energy_eV_per_atom": -0.442, "structure_is_from": "the Materials Project"}], "energy_above_that_mixture_meV_per_atom": -41}, "structure": {"cell": {"a": 2.801, "b": 14.705, "c": 4.56}, "sites": [["Nb", "4c", 0, 0.1119, 0.25], ["Pd", "4c", 0, 0.7769, 0.25], ["Pt", "4c", 0, 0.4455, 0.25]], "relaxed_in": "r²SCAN", "before_relaxation": {"source": "a calculated one from the Open Quantum Materials Database", "space_group": "Cmcm", "cell": {"a": 2.822, "b": 14.811, "c": 4.584}, "sites": [["Nb", "4c", 0, 0.1123, 0.25], ["Pd", "4c", 0, 0.7776, 0.25], ["Pt", "4c", 0, 0.446, 0.25]]}}, "notes_on_the_results": {"notes": ["The relaxed crystal is itself among the listed phases, one from OQMD.", "No lower state came from starting with parallel or opposed spins."]}, "run_times": {"relaxation_and_ground_state": ["The learned potential PET-MAD, first guess at the structure, which DFT may not use (6 atoms): 12 s on 4 vCPUs (AMD EPYC).", "r²SCAN single point, 10 runs: from 9 s (6 atoms, 400 k-points, light settings) to 32 s (12 atoms, 200 k-points, spin-polarised, light settings) on 4 vCPUs (AMD EPYC), summing to 2.8 min.", "r²SCAN single point, 3 runs (12 atoms, spin-polarised, light settings): from 12 s (200 k-points) to 17 s (240 k-points) on 16 vCPUs (AMD EPYC), summing to 43 s.", "r²SCAN relaxation (6 atoms, 400 k-points, 5 steps): 16 s on 4 vCPUs (AMD EPYC).", "r²SCAN relaxation (6 atoms, 972 k-points, 5 steps): 13 s on 16 vCPUs (AMD EPYC).", "r²SCAN single point with band energies (6 atoms, 450 k-points, bands at 375 k-points): 6 s on 16 vCPUs (AMD EPYC).", "r²SCAN single point with density of states (6 atoms, 200 k-points, 1,600-point k-mesh for the density of states): 14 s on 4 vCPUs (AMD EPYC).", "r²SCAN+SOC single point with density of states (6 atoms, 200 k-points, 1,600-point k-mesh for the density of states): 19 s on 16 vCPUs (AMD EPYC).", "Together these used 36 vCPU-minutes."]}}